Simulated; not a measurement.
{"formula": "C12H11N2O8V", "space_group": "P2_1/m", "property": "effective masses", "method": {"name": "r²SCAN+rVV10 without spin–orbit coupling or phonons, as the bare bands' conductivity masses, averaged over each edge's carriers at 300 K", "program": "The DFT code and BoltzTraP2 26.3.1"}, "notes": ["A carrier's mass is the harmonic mean over directions.", "The distance to the next band is the least at one k-point, among the states within 0.1 eV of the edge.", "Values are capped at 50 mₑ. A heavier mass is only rough, and the interpolation's noise can make it far too light.", "Coordinates of k are in the reciprocal axes of the conventional cell.", "The remaining notes are on the crystal's structure and ground state.", "In a crystal of molecules, the gap in r²SCAN+rVV10 was typically 35 to 45% narrower than by G₀W₀ in our tests."], "values": {"electron_mass_mₑ": 3.3, "electron_masses_by_direction_mₑ": {"along b": 1.7, "along a": 3.0, "normal to the ab plane": "over 50"}, "electron_density_of_states_mass_mₑ": 3.4, "effective_density_of_conduction_states_at_300_K_per_cm3": 1.6e+20, "conduction_bottom_at": "zone-boundary point k = (0.5, 0, 0)", "distance_to_the_next_conduction_band_eV": 0.21, "hole_mass_mₑ": 3.4, "hole_masses_by_direction_mₑ": {"along a": 2.1, "along b": 2.5, "normal to the ab plane": "over 50"}, "hole_density_of_states_mass_mₑ": 3.5, "effective_density_of_valence_states_at_300_K_per_cm3": 1.6e+20, "valence_top_at": "zone-boundary point k = (0, 0, 0.5)", "distance_to_the_next_valence_band_eV": 0.37}, "structure": {"cell": {"a": 7.766, "b": 6.222, "c": 13.812, "beta": 94.77}, "sites": [["N", "2e", 0.128, 0.25, 0.1122], ["N", "2e", 0.6703, 0.25, 0.6204], ["H", "2e", 0.0227, 0.25, 0.4452], ["H", "2e", 0.1003, 0.25, 0.6256], ["H", "2e", 0.197, 0.25, 0.8773], ["H", "2e", 0.4333, 0.25, 0.4275], ["H", "2e", 0.5041, 0.25, 0.9512], ["H", "2e", 0.5586, 0.25, 0.1326], ["H", "2e", 0.571, 0.25, 0.6687], ["H", "2e", 0.7153, 0.25, 0.3817], ["H", "2e", 0.859, 0.25, 0.7355], ["H", "4f", 0.356, 0.1268, 0.7474], ["V", "2e", 0.9224, 0.25, 0.2008], ["C", "2e", 0.0948, 0.25, 0.0164], ["C", "2e", 0.2274, 0.25, 0.9551], ["C", "2e", 0.2884, 0.25, 0.1533], ["C", "2e", 0.2888, 0.25, 0.2611], ["C", "2e", 0.397, 0.25, 0.997], ["C", "2e", 0.4288, 0.25, 0.0978], ["C", "2e", 0.6238, 0.25, 0.5243], ["C", "2e", 0.7518, 0.25, 0.459], ["C", "2e", 0.8373, 0.25, 0.6569], ["C", "2e", 0.9037, 0.25, 0.9895], ["C", "2e", 0.9227, 0.25, 0.4955], ["C", "2e", 0.9674, 0.25, 0.5957], ["O", "2e", 0.136, 0.25, 0.2911], ["O", "2e", 0.4249, 0.25, 0.3139], ["O", "2e", 0.4346, 0.25, 0.7493], ["O", "2e", 0.4561, 0.25, 0.5006], ["O", "2e", 0.8169, 0.25, 0.0666], ["O", "2e", 0.8397, 0.25, 0.9059], ["O", "4f", 0.1695, 0.5364, 0.7605]], "relaxed_in": "r²SCAN+rVV10", "starting_structure": "a measured one from the Crystallography Open Database"}, "ground_state": {"method": "r²SCAN+rVV10", "program": "dft", "energy_above_hull_meV_per_atom": 186, "magnetic_order": "none"}, "notes_on_the_results": {"notes": ["Electrons, whose edge lies at the zone-boundary point k = (0.5, 0, 0): 1.71 mₑ along b, 3.04 along a and 31000 normal to the ab plane, with a harmonic mean of 3.29. Their density-of-states mass, with all bands and valleys, is 3.37 mₑ. At the edge's own wavevector, the next band lies 0.30 eV higher. Among the states within 0.1 eV of the edge, that vertical distance falls to about 0.21 eV.", "Holes, whose edge lies at the zone-boundary point k = (0, 0, 0.5): 2.14 mₑ along a, 2.49 along b and 2900 normal to the ab plane, with a harmonic mean of 3.45. Their density-of-states mass, with all bands and valleys, is 3.46 mₑ. At the edge's own wavevector, the next band lies 0.53 eV lower. Among the states within 0.1 eV of the edge, that vertical distance falls to about 0.37 eV."], "on_the_method": {"known_error": "We have no test on crystals of molecules or on bands as narrow as its electrons' and holes', whose masses depend strongly on the functional, and whose real carriers often hop as small polarons."}}, "run_times": {"this_property": ["r²SCAN+rVV10 single point with band energies, 4 runs (68 atoms, 18 k-points): from 15 s (bands at 32 k-points) to 70 s (bands at 320 k-points) on 16 vCPUs (AMD EPYC), summing to 3.2 min.", "BoltzTraP2, band interpolation and Boltzmann transport (68 atoms, 4 bands, 183 irreducible k-points): 2 s on 4 vCPUs (AMD EPYC).", "Together these used 51 vCPU-minutes."]}}